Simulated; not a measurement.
{"film": "amorphous In–Ga–Zn oxide (In:Ga:Zn = 1:4:1)", "defect": "none", "method": "Plane-wave PAW DFT in VASP 6.6.1, with the potentials In_d, Ga_d_GW, Zn, O and H, at 450 eV, in a periodic amorphous cell of about 72 metal atoms, made self-consistent at the one k-point (¼, ¼, ¼). Each run begins with a rough one in PBEsol, which in a charged cell gives a BRMIX warning, as it starts from neutral atoms. Every run is a single point at a structure that r²SCAN relaxed in our DFT code, in a cell that a learned potential had quenched. The O K edge is the absorption of X-rays by one O's 1s electron, in the dipole approximation, as the mean of three polarisations. The cell is made self-consistent, without spin, with a whole 1s electron or half of one taken from that O and from the cell, in the meta-GGA r²SCAN or LAK. With that density held, the empty levels are found at four special k-points. A line's energy is its level, plus the cost in total energy of the whole hole in the same functional, plus one constant for each method, which puts crystalline ZnO's highest peak at 537.6 eV, the median of seven published spectra, which span 1.1 eV. Lines are Gaussians, 1 eV wide at half height, and there are no vibrations or excitations of a second electron. Everything is for 528 to 548 eV. The edge is where the cross-section first reaches 0.25 Mb, the mean energy is weighted by it, and a peak is a maximum that stands out by 3% of the highest. An initial-state shift is the depth of r²SCAN's 1s level with no hole, less the mean in the perfect cell. The O were drawn at random. In, Ga and Zn count as bonded to O within 2.65, 2.35 and 2.5 Å, and to H within 2.45, 2.2 and 2.25, and H to O within 1.3.", "film's_making": "The film is modelled by 8 cubic, periodic and stoichiometric cells of 174 atoms, with no surface and no hydrogen of their own. A learned potential cooled each from a melt, at 10 K/ps from 1,900 to 700 K, at no pressure. r²SCAN relaxed the cells to zero pressure, though a cube keeps a shear stress of about 1 GPa, and aged them: it put a vacancy (neutral, and +2) or a proton at each O, or a hydride beside each metal atom, relaxed, undid that and relaxed again, and kept any form that was over 0.04 eV lower with no O–O or metal–metal bond. A wider search can still find lower ones. A sputtered or ALD film isn't made so, and its structure may differ.", "known_errors": "At three sites in r²SCAN with a whole hole, a 3×3×3 mesh in place of the four k-points changed the cross-section by 1% on average, and moved the edge and peaks by at most 0.1 eV, though a faint peak can come or go. No larger cell was tried, and no second code has repeated a spectrum.", "lab_check": "Six measured peaks of crystalline β-Ga₂O₃, In₂O₃ and Mg(OH)₂ were compared with our nearest ones. On the scale that we had fixed beforehand, from the highest peaks of ZnO and MgO, r²SCAN's with a whole hole were 1.0 eV off on average, or 30% of the peaks' spacing, which misses our bar of 15%. That matched different peaks of MgO, so after seeing the spectra we set the scale here on ZnO alone. On it the miss is 0.5 eV (15%) with a whole hole in either functional, which is no fresh test. Half a hole does as well on the oxides, but gives no separate first peak in the hydroxide. The heights weren't checked, and we found no measured spectrum of a film like these or of a defect.", "series": "O K edges: perfect cells of amorphous In–Ga–Zn oxide (In:Ga:Zn = 1:4:1)", "cell": {"name": "cell 6", "atoms": "In12 Ga48 Zn12 O102", "side_Å": 13.08, "film's_density_g/cm³": 5.53}, "atoms": [{"O": "atom 142", "neighbours_(and_how_many_O_each_metal_has)": "Ga at 1.80 Å (4 O), Ga at 1.85 Å (4 O), In at 2.31 Å (6 O)", "initial-state_shift_in_r²SCAN_eV": -0.11, "cross-section_in_Mb_at_every_0.5_eV_from_528_eV": {"r²SCAN, whole hole": "0.00 0.00 0.00 0.00 0.00 0.00 0.01 0.04 0.12 0.30 0.64 0.95 0.97 0.97 0.92 0.84 0.88 0.86 0.80 0.81 0.84 0.72 0.59 0.54 0.54 0.55 0.50 0.44 0.46 0.50 0.50 0.46 0.41 0.32 0.28 0.30 0.28 0.25 0.24 0.24 0.27"}, "peaks_in_eV_(and_Mb)": {"r²SCAN, whole hole": "533.7 (0.98), 536.1 (0.89), 537.9 (0.84), 542.7 (0.51)", "r²SCAN, half a hole": "534.4 (0.97), 535.9 (0.96), 537.9 (1.08), 542.4 (0.68)", "LAK, whole hole": "534.7 (0.96), 537.9 (0.79), 542.6 (0.52)"}, "edge_eV": {"r²SCAN, whole hole": 532.39, "r²SCAN, half a hole": 532.49, "LAK, whole hole": 532.27}, "mean_energy_eV": {"r²SCAN, whole hole": 538.48, "r²SCAN, half a hole": 538.95, "LAK, whole hole": 538.43}}, {"O": "atom 91", "neighbours_(and_how_many_O_each_metal_has)": "Ga at 1.85 Å (4 O), Ga at 1.94 Å (4 O), In at 2.14 Å (5 O)", "initial-state_shift_in_r²SCAN_eV": 0.88, "cross-section_in_Mb_at_every_0.5_eV_from_528_eV": {"r²SCAN, whole hole": "0.00 0.00 0.00 0.00 0.00 0.00 0.01 0.07 0.15 0.23 0.54 0.90 1.12 1.19 1.13 0.92 0.77 0.88 0.99 0.94 0.81 0.69 0.58 0.47 0.40 0.34 0.32 0.34 0.37 0.37 0.35 0.35 0.36 0.34 0.35 0.36 0.38 0.42 0.45 0.45 0.42"}, "peaks_in_eV_(and_Mb)": {"r²SCAN, whole hole": "534.5 (1.19), 537.0 (1.00), 542.3 (0.38)", "r²SCAN, half a hole": "534.9 (1.27), 537.2 (1.17), 541.8 (0.49), 547.0 (0.49)", "LAK, whole hole": "534.3 (1.14), 537.0 (0.95), 542.2 (0.38)"}, "edge_eV": {"r²SCAN, whole hole": 532.55, "r²SCAN, half a hole": 532.35, "LAK, whole hole": 532.5}, "mean_energy_eV": {"r²SCAN, whole hole": 538.58, "r²SCAN, half a hole": 538.89, "LAK, whole hole": 538.55}}, {"O": "atom 92", "neighbours_(and_how_many_O_each_metal_has)": "Ga at 1.82 Å (4 O), Ga at 1.85 Å (4 O), Zn at 2.02 Å (5 O)", "initial-state_shift_in_r²SCAN_eV": -0.38, "cross-section_in_Mb_at_every_0.5_eV_from_528_eV": {"r²SCAN, whole hole": "0.00 0.00 0.00 0.00 0.00 0.00 0.01 0.04 0.11 0.23 0.43 0.71 0.86 0.92 0.87 0.83 0.78 0.74 0.80 0.93 1.01 0.97 0.87 0.70 0.57 0.54 0.54 0.51 0.50 0.47 0.45 0.43 0.44 0.42 0.39 0.37 0.35 0.33 0.34 0.34 0.34"}, "peaks_in_eV_(and_Mb)": {"r²SCAN, whole hole": "534.5 (0.92), 538.0 (1.01)", "r²SCAN, half a hole": "535.5 (0.85), 538.3 (1.16)", "LAK, whole hole": "534.4 (0.89), 538.0 (0.97)"}, "edge_eV": {"r²SCAN, whole hole": 532.57, "r²SCAN, half a hole": 532.59, "LAK, whole hole": 532.53}, "mean_energy_eV": {"r²SCAN, whole hole": 538.99, "r²SCAN, half a hole": 539.47, "LAK, whole hole": 538.96}}, {"O": "atom 163", "neighbours_(and_how_many_O_each_metal_has)": "Ga at 1.79 Å (4 O), Ga at 1.95 Å (5 O), Zn at 1.97 Å (4 O)", "initial-state_shift_in_r²SCAN_eV": -0.29, "cross-section_in_Mb_at_every_0.5_eV_from_528_eV": {"r²SCAN, whole hole": "0.00 0.00 0.00 0.00 0.00 0.00 0.01 0.05 0.13 0.32 0.64 0.97 0.96 0.90 0.92 0.85 0.69 0.63 0.71 0.73 0.63 0.61 0.69 0.72 0.66 0.58 0.56 0.60 0.64 0.65 0.57 0.49 0.45 0.41 0.32 0.29 0.31 0.33 0.33 0.32 0.33"}, "peaks_in_eV_(and_Mb)": {"r²SCAN, whole hole": "533.7 (1.00), 537.3 (0.74), 539.4 (0.73), 542.3 (0.65)", "r²SCAN, half a hole": "535.1 (1.06), 536.9 (0.82), 539.5 (0.85), 542.2 (0.85)", "LAK, whole hole": "533.6 (0.95), 535.0 (0.89), 537.1 (0.70), 539.4 (0.69), 542.3 (0.64)"}, "edge_eV": {"r²SCAN, whole hole": 532.35, "r²SCAN, half a hole": 532.48, "LAK, whole hole": 532.23}, "mean_energy_eV": {"r²SCAN, whole hole": 538.89, "r²SCAN, half a hole": 539.31, "LAK, whole hole": 538.85}}, {"O": "atom 115", "neighbours_(and_how_many_O_each_metal_has)": "Ga at 1.82 Å (4 O), Ga at 1.85 Å (4 O)", "initial-state_shift_in_r²SCAN_eV": -0.12, "cross-section_in_Mb_at_every_0.5_eV_from_528_eV": {"r²SCAN, whole hole": "0.00 0.00 0.00 0.00 0.00 0.00 0.02 0.08 0.17 0.33 0.62 1.07 1.32 1.19 1.04 0.99 0.92 0.87 0.82 0.71 0.57 0.47 0.42 0.40 0.36 0.35 0.38 0.41 0.41 0.43 0.49 0.48 0.42 0.39 0.35 0.31 0.28 0.26 0.24 0.24 0.28"}, "peaks_in_eV_(and_Mb)": {"r²SCAN, whole hole": "534.0 (1.32), 543.2 (0.50)", "r²SCAN, half a hole": "535.3 (1.24), 542.9 (0.60)", "LAK, whole hole": "534.0 (1.30), 543.1 (0.47)"}, "edge_eV": {"r²SCAN, whole hole": 532.29, "r²SCAN, half a hole": 532.48, "LAK, whole hole": 532.2}, "mean_energy_eV": {"r²SCAN, whole hole": 538.2, "r²SCAN, half a hole": 538.6, "LAK, whole hole": 538.14}}, {"O": "atom 117", "neighbours_(and_how_many_O_each_metal_has)": "Ga at 1.87 Å (4 O), Ga at 1.89 Å (5 O), Ga at 2.14 Å (6 O)", "initial-state_shift_in_r²SCAN_eV": -0.35, "cross-section_in_Mb_at_every_0.5_eV_from_528_eV": {"r²SCAN, whole hole": "0.00 0.00 0.00 0.00 0.00 0.01 0.04 0.12 0.29 0.55 0.80 1.02 1.09 0.91 0.76 0.70 0.67 0.65 0.64 0.69 0.69 0.64 0.67 0.71 0.64 0.57 0.55 0.56 0.53 0.47 0.38 0.34 0.34 0.35 0.35 0.37 0.40 0.40 0.40 0.38 0.35"}, "peaks_in_eV_(and_Mb)": {"r²SCAN, whole hole": "533.9 (1.09), 537.7 (0.70), 539.4 (0.71), 546.5 (0.40)", "r²SCAN, half a hole": "534.1 (1.13), 537.6 (0.80), 539.3 (0.86), 546.0 (0.46)", "LAK, whole hole": "533.7 (1.03), 539.3 (0.69), 546.6 (0.40)"}, "edge_eV": {"r²SCAN, whole hole": 531.91, "r²SCAN, half a hole": 532.05, "LAK, whole hole": 531.81}, "mean_energy_eV": {"r²SCAN, whole hole": 538.65, "r²SCAN, half a hole": 538.99, "LAK, whole hole": 538.6}}, {"O": "atom 145", "neighbours_(and_how_many_O_each_metal_has)": "Ga at 1.80 Å (4 O), Ga at 1.81 Å (4 O), Ga at 2.03 Å (6 O)", "initial-state_shift_in_r²SCAN_eV": -0.32, "cross-section_in_Mb_at_every_0.5_eV_from_528_eV": {"r²SCAN, whole hole": "0.00 0.00 0.00 0.00 0.00 0.00 0.01 0.04 0.11 0.22 0.38 0.50 0.59 0.84 1.25 1.32 1.08 0.80 0.70 0.72 0.76 0.81 0.80 0.81 0.79 0.64 0.55 0.52 0.50 0.44 0.36 0.31 0.30 0.30 0.33 0.36 0.37 0.35 0.34 0.34 0.34"}, "peaks_in_eV_(and_Mb)": {"r²SCAN, whole hole": "535.3 (1.35), 539.7 (0.82)", "r²SCAN, half a hole": "535.6 (1.20), 538.3 (1.00), 545.6 (0.44)", "LAK, whole hole": "535.3 (1.38), 539.7 (0.78), 545.7 (0.37)"}, "edge_eV": {"r²SCAN, whole hole": 532.6, "r²SCAN, half a hole": 532.95, "LAK, whole hole": 532.51}, "mean_energy_eV": {"r²SCAN, whole hole": 538.87, "r²SCAN, half a hole": 539.38, "LAK, whole hole": 538.82}}, {"O": "atom 74", "neighbours_(and_how_many_O_each_metal_has)": "Ga at 1.82 Å (4 O), Ga at 1.87 Å (5 O), Zn at 1.94 Å (4 O)", "initial-state_shift_in_r²SCAN_eV": -0.3, "cross-section_in_Mb_at_every_0.5_eV_from_528_eV": {"r²SCAN, whole hole": "0.00 0.00 0.00 0.00 0.00 0.00 0.01 0.06 0.17 0.34 0.49 0.61 0.74 0.86 0.92 0.95 0.92 0.89 0.88 0.79 0.74 0.82 0.84 0.78 0.72 0.59 0.51 0.53 0.52 0.42 0.38 0.40 0.42 0.41 0.36 0.30 0.24 0.25 0.29 0.32 0.33"}, "peaks_in_eV_(and_Mb)": {"r²SCAN, whole hole": "535.6 (0.95), 538.8 (0.85), 541.7 (0.54), 544.2 (0.42)", "r²SCAN, half a hole": "536.8 (1.02), 538.8 (1.04), 541.5 (0.73)", "LAK, whole hole": "535.6 (0.94), 538.8 (0.81), 541.7 (0.52), 544.1 (0.42)"}, "edge_eV": {"r²SCAN, whole hole": 532.25, "r²SCAN, half a hole": 532.42, "LAK, whole hole": 532.22}, "mean_energy_eV": {"r²SCAN, whole hole": 538.76, "r²SCAN, half a hole": 539.24, "LAK, whole hole": 538.72}}], "mean_spectrum_of_those_atoms": {"cross-section_in_Mb_at_every_0.5_eV_from_528_eV": {"r²SCAN, whole hole": "0.00 0.00 0.00 0.00 0.00 0.00 0.02 0.06 0.16 0.31 0.57 0.84 0.95 0.97 0.97 0.92 0.84 0.79 0.79 0.79 0.76 0.71 0.68 0.64 0.59 0.52 0.49 0.49 0.49 0.47 0.44 0.41 0.39 0.37 0.34 0.33 0.33 0.33 0.33 0.33 0.33", "r²SCAN, half a hole": "0.00 0.00 0.00 0.00 0.00 0.01 0.03 0.07 0.15 0.26 0.44 0.63 0.80 0.93 1.01 1.00 0.94 0.91 0.92 0.93 0.93 0.92 0.88 0.82 0.75 0.69 0.66 0.66 0.65 0.61 0.56 0.52 0.48 0.44 0.42 0.40 0.39 0.38 0.37 0.38 0.38", "LAK, whole hole": "0.00 0.00 0.00 0.00 0.00 0.00 0.02 0.08 0.18 0.34 0.60 0.84 0.92 0.95 0.96 0.92 0.82 0.76 0.76 0.75 0.71 0.67 0.65 0.61 0.56 0.49 0.47 0.48 0.48 0.46 0.43 0.40 0.38 0.36 0.34 0.33 0.32 0.32 0.32 0.32 0.33"}, "peaks_in_eV_(and_Mb)": {"r²SCAN, whole hole": "534.7 (0.98)", "r²SCAN, half a hole": "535.2 (1.02)", "LAK, whole hole": "535.0 (0.96)"}, "edge_eV": {"r²SCAN, whole hole": 532.33, "r²SCAN, half a hole": 532.45, "LAK, whole hole": 532.25}, "mean_energy_eV": {"r²SCAN, whole hole": 538.68, "r²SCAN, half a hole": 539.11, "LAK, whole hole": 538.64}}, "run_times": ["r²SCAN ground state, with core levels and field gradients, in VASP (174 atoms): 579 s on 16 vCPUs (Intel Xeon).", "r²SCAN single point with a core hole, and its absorption at that density, in VASP, 8 runs (174 atoms): 2,024 to 3,661 s each on 16 vCPUs (AMD EPYC, Intel Xeon).", "r²SCAN single point with half a core hole, and its absorption at that density, in VASP, 8 runs (174 atoms): 2,214 to 3,337 s each on 16 vCPUs (AMD EPYC, Intel Xeon).", "LAK single point with a core hole, and its absorption at that density, in VASP, 8 runs (174 atoms): 2,214 to 2,904 s each on 16 vCPUs (AMD EPYC, Intel Xeon).", "LAK ground state, with core levels and field gradients, in VASP (174 atoms): 875 s on 16 vCPUs (Intel Xeon)."]}